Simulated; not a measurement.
{"formula": "Ba2ZnSb2", "space_group": "Ibam", "property": "point defect", "of": {"defect": "Sb on Zn's site"}, "method": {"name": "HSE06 supercell at one k-point, with the atoms held where r²SCAN+rVV10 left them after a search in PBEsol, and corrected for its size", "program": "VASP 6.6.1, with our DFT code for the band gap and the permittivities, and pydefect 0.10.1 for the correction", "known_error": "This sort of defect wasn't checked systematically, but donors' levels deeper than 0.1 eV were 0.3 eV from measured ones on average, and anion vacancies' 0.5 eV."}, "notes": ["Charges from +3 to −3 were calculated, in a supercell of 50 atoms whose images lie 13.1 Å apart. There, at one mean-value k-point, away from Γ, VASP relaxed 25 defect structures with PBEsol, and then, with r²SCAN+rVV10, the best at each charge that the defect held. A relaxation stops, often at its first step in the second functional, once it is predicted to gain under 4 meV more in the first or 8 meV in the second, and that gain is counted. One that runs out of steps may have up to 50 meV left. The size correction (after Kumagai and Oba) uses a static permittivity of 16 to 23 by axis.", "The remaining notes are on the crystal's structure and ground state.", "Without spin–orbit coupling, a narrow gap in r²SCAN+rVV10 of a compound of Sb, Te, Hg or Tl can be too wide as well as too narrow.", "With spin–orbit coupling a gap in r²SCAN+rVV10 is usually too narrow, so it needn't be nearer the real one than the gap without."], "caution": "Some of these results are doubtful; see the notes after them.", "values": {"host_band_gap_eV": 0.8, "stable_charges": [1, 0, -1], "transition_levels": [{"charges": "+1/0", "above_valence_band_eV": null, "below_conduction_band_eV": null}, {"charges": "0/-1", "above_valence_band_eV": null, "below_conduction_band_eV": null}]}, "structure": {"cell": {"a": 7.197, "b": 14.161, "c": 6.966}, "sites": [["Ba", "8j", 0.2038, 0.3632, 0], ["Zn", "4a", 0, 0, 0.25], ["Sb", "8j", 0.2054, 0.1104, 0]], "relaxed_in": "r²SCAN+rVV10", "starting_structure": "a measured one from the Crystallography Open Database"}, "ground_state": {"method": "r²SCAN+rVV10", "program": "our DFT code", "energy_above_hull_meV_per_atom": 0, "magnetic_order": "none"}, "notes_on_the_results": {"notes": ["VASP then ran HSE06 on four of the defect's structures and on the perfect cell, with the atoms held. Those are the states that were stable in r²SCAN or might become so, and the hybrid hasn't tested any other charge. The valence-band top is the perfect cell's highest level, moved by r²SCAN's step from its k-point to the true top, and the gap of 0.8 eV is HSE06's by our DFT code. These values leave out spin–orbit coupling, which narrows the ground state's gap by 0.20 eV.", "A carrier is widely spread in the hybrid. In so small a cell its exchange with itself and the size correction then make its level too deep, so that isn't settled. In our tests such acceptors came out 0.15 to 0.35 eV deeper than measured.", "As the Fermi level rises through the gap, the defect's charge goes from +1 to 0, then −1. (+1/0) isn't settled, and came out 0.22 eV above the valence-band top and 0.58 eV below the conduction-band bottom. (0/−1) isn't settled, and came out 0.30 eV above the valence-band top and 0.50 eV below the conduction-band bottom.", "Counting from the valence-band top, the study from r²SCAN+rVV10's energies, in the same gap, has (+1/−1) at 0.24 eV.", "At a charge of +1, it has 4 Sb at 2.95 Å, 4 Ba at 3.50 Å and 2 Zn at 3.53 Å, where Zn had 4 Sb at 2.77 Å, 4 Ba at 3.37 Å and 2 Zn at 3.48 Å. At a charge of 0, with one unpaired electron, it has 2 Sb at 2.76 Å and 4 Ba at 3.26 to 3.36 Å, where Zn had 4 Sb at 2.77 Å and 4 Ba at 3.37 Å (of which 2 Ba are now 5.37 Å away and 2 Sb are now 5.13 Å away), and lies 2.8 Å off the site. At a charge of −1, it has 2 Sb at 2.78 Å and 4 Ba at 3.23 to 3.36 Å, where Zn had 4 Sb at 2.77 Å and 4 Ba at 3.37 Å (of which 2 Ba are now 5.31 Å away and 2 Sb are now 5.09 Å away), and lies 2.8 Å off the site.", "At a charge of 0 a carrier has a wide orbital, which in so small a cell gains up to 0.07 eV too much by exchange with itself, so it may be bound that much less.", "Not every starting structure settled in the search for a distortion that traps a hole at a charge of −1, so a lower state at a charge of 0 may have been missed.", "At a charge of 0 and −1 it has moved so far that it is really an interstitial beside a vacancy. Only the nearest neighbours are listed, so longer bonds may be left out."]}, "run_times": {"this_property": ["Our DFT code, r²SCAN single point, 2 runs (10 atoms): 12 s (32 k-points) and 15 s (128 k-points) on 4 vCPUs (AMD EPYC).", "Our DFT code, r²SCAN single point with band energies (10 atoms, 72 k-points, bands at 80 k-points): 10 s on 16 vCPUs (AMD EPYC).", "Our DFT code, r²SCAN single point with band energies, 2 runs (10 atoms): 9 s (48 k-points, bands at 4 k-points) and 18 s (72 k-points, bands at 22 k-points) on 4 vCPUs.", "Our DFT code, HSE06 single point with band energies (10 atoms, 48 k-points, bands at 2 k-points): 3.6 min on 16 vCPUs (AMD EPYC).", "Our DFT code, r²SCAN DFPT Γ-point phonons, permittivity and Born charges with their ground state (10 atoms, 128 k-points, further k-points of its own for the field's response): 8.3 min on 4 vCPUs (Intel Xeon 6975P-C).", "pydefect, finite-size charge corrections, 29 runs: 2 to 4 s each on 4 vCPUs, summing to 75 s.", "Its runs, timed or not, include those on the perfect crystal, and the semilocal search for the defect's structures."]}}